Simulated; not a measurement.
{"series": "X–F + H₂O → X–OH + HF (X is the site's own atom), at the dangling bond that H102 leaves in a stack of HfO₂/SiO₂ on Si(001), and in stacks of the same bonding, by the channel's share of Ge", "what_changes": "the channel's share of Ge", "about": "These values are gathered from the members' own records, and the series may have further members that aren't given here. A pair of members is compared in the methods that have both. The methods disagree on it if two put it in opposite orders, each by more than any stated margin, and it's otherwise too close to tell if one is within that margin. Signs are counted likewise. A percentage is null where the mean size is within the margin. Agreement between methods doesn't show that they're right.", "quantities": [{"quantity": "the barrier from the start, in eV", "methods_and_checks": ["Plane-wave PAW DFT, with waves that fade out about a cutoff of 510 eV and end at 561, the one k-point (¼, ¼, ¼) and 0.01 eV of Gaussian smearing. A learned potential proposed each route, and r²SCAN and HSE06 each relaxed its ends and its elastic band, unless a member's note says otherwise. The other hybrids are single points on HSE06's path, and the other functionals on r²SCAN's. Each member has its own lowest route, so the partner atoms can differ, as well as what the series changes. A route has a start and an end. Each is this route's own local minimum, with the reactants or the products side by side, and their lowest form can lie well under it. A site alone was relaxed once from the clean stack's structure, with no search for lower forms. Against 10 measured activation energies of H₂'s reaction with dangling bonds and of the H's loss, with zero-point terms, HSE06 was 0.35 eV off on average (16% of their size). That missed our marks, but beat predicting no change between like cases. The others' mean misses were: HISS 0.36 eV (17%), r²SCAN 0.39 eV (18%). At the Si and Ge of a channel, its barriers counted from H₂ in the gas were on average 0.33 eV too low (21%), and its energies to free an H atom 0.48 eV too high (18%). Some of the measured barriers count from H₂ dissolved in the oxide, which could move that first error by 0.1 eV (6%) either way. Those are all in Si, SiGe, SiC or SiO₂, and no other material's, passivant's or step's energy was checked."], "members": [{"member": "0%: a dangling bond on Si, backed by two Si and one O, with Si", "HSE06": 1.27, "HISS": 1.37, "r²SCAN": 1.22, "r²SCAN+rVV10": 1.2, "RPBE": 1.08}, {"member": "25%: a dangling bond on Si, backed by one Ge, one O and one Si, with Si₀.₇₅Ge₀.₂₅", "note": "In HSE06 the molecule starts bonded to Hf140, 1.47 eV under the separated parts, so the barrier from the start includes freeing it from there. In HSE06 the path passes a well of at least 0.43 eV, so it is more than one step, and only one of its tops was climbed. In r²SCAN the path passes a well of at least 0.45 eV, so it is more than one step, and only one of its tops was climbed.", "HSE06": 3.26, "HISS": 3.43, "r²SCAN": 3.2, "r²SCAN+rVV10": 3.17, "RPBE": 3.19}], "agreement": {"margin": 0.05, "all methods": {"on_each_member's_sign": {"agree": 2, "disagree": 0}, "on_each_pair's_order": {"agree": 1, "disagree": 0}}, "HISS against HSE06": {"on_each_member's_sign": {"agree": 2, "disagree": 0}, "on_each_pair's_order": {"agree": 1, "disagree": 0}, "mean_difference": 0.135, "mean_absolute_difference_as_percent_of_the_mean_size": 6.0, "mean_absolute_difference_in_changes_between_members_as_percent_of_their_mean_size": 3.5}, "r²SCAN against HSE06": {"on_each_member's_sign": {"agree": 2, "disagree": 0}, "on_each_pair's_order": {"agree": 1, "disagree": 0}, "mean_difference": -0.055, "mean_absolute_difference_as_percent_of_the_mean_size": 2.4, "mean_absolute_difference_in_changes_between_members_as_percent_of_their_mean_size": 0.5}, "r²SCAN+rVV10 against HSE06": {"on_each_member's_sign": {"agree": 2, "disagree": 0}, "on_each_pair's_order": {"agree": 1, "disagree": 0}, "mean_difference": -0.08, "mean_absolute_difference_as_percent_of_the_mean_size": 3.5, "mean_absolute_difference_in_changes_between_members_as_percent_of_their_mean_size": 1.0}, "RPBE against HSE06": {"on_each_member's_sign": {"agree": 2, "disagree": 0}, "on_each_pair's_order": {"agree": 1, "disagree": 0}, "mean_difference": -0.13, "mean_absolute_difference_as_percent_of_the_mean_size": 5.7, "mean_absolute_difference_in_changes_between_members_as_percent_of_their_mean_size": 6.0}}}, {"quantity": "the reverse barrier, in eV", "methods_and_checks": ["Plane-wave PAW DFT, with waves that fade out about a cutoff of 510 eV and end at 561, the one k-point (¼, ¼, ¼) and 0.01 eV of Gaussian smearing. A learned potential proposed each route, and r²SCAN and HSE06 each relaxed its ends and its elastic band, unless a member's note says otherwise. The other hybrids are single points on HSE06's path, and the other functionals on r²SCAN's. Each member has its own lowest route, so the partner atoms can differ, as well as what the series changes. A route has a start and an end. Each is this route's own local minimum, with the reactants or the products side by side, and their lowest form can lie well under it. A site alone was relaxed once from the clean stack's structure, with no search for lower forms. Against 10 measured activation energies of H₂'s reaction with dangling bonds and of the H's loss, with zero-point terms, HSE06 was 0.35 eV off on average (16% of their size). That missed our marks, but beat predicting no change between like cases. The others' mean misses were: HISS 0.36 eV (17%), r²SCAN 0.39 eV (18%). At the Si and Ge of a channel, its barriers counted from H₂ in the gas were on average 0.33 eV too low (21%), and its energies to free an H atom 0.48 eV too high (18%). Some of the measured barriers count from H₂ dissolved in the oxide, which could move that first error by 0.1 eV (6%) either way. Those are all in Si, SiGe, SiC or SiO₂, and no other material's, passivant's or step's energy was checked."], "members": [{"member": "0%: a dangling bond on Si, backed by two Si and one O, with Si", "HSE06": 2.86, "HISS": 3.0, "r²SCAN": 2.76, "r²SCAN+rVV10": 2.72, "RPBE": 2.9}, {"member": "25%: a dangling bond on Si, backed by one Ge, one O and one Si, with Si₀.₇₅Ge₀.₂₅", "note": "In HSE06 the molecule starts bonded to Hf140, 1.47 eV under the separated parts, so the barrier from the start includes freeing it from there. In HSE06 the path passes a well of at least 0.43 eV, so it is more than one step, and only one of its tops was climbed. In r²SCAN the path passes a well of at least 0.45 eV, so it is more than one step, and only one of its tops was climbed.", "HSE06": 1.37, "HISS": 1.46, "r²SCAN": 1.33, "r²SCAN+rVV10": 1.31, "RPBE": 1.38}], "agreement": {"margin": 0.05, "all methods": {"on_each_member's_sign": {"agree": 2, "disagree": 0}, "on_each_pair's_order": {"agree": 1, "disagree": 0}}, "HISS against HSE06": {"on_each_member's_sign": {"agree": 2, "disagree": 0}, "on_each_pair's_order": {"agree": 1, "disagree": 0}, "mean_difference": 0.115, "mean_absolute_difference_as_percent_of_the_mean_size": 5.4, "mean_absolute_difference_in_changes_between_members_as_percent_of_their_mean_size": 3.4}, "r²SCAN against HSE06": {"on_each_member's_sign": {"agree": 2, "disagree": 0}, "on_each_pair's_order": {"agree": 1, "disagree": 0}, "mean_difference": -0.07, "mean_absolute_difference_as_percent_of_the_mean_size": 3.3, "mean_absolute_difference_in_changes_between_members_as_percent_of_their_mean_size": 4.0}, "r²SCAN+rVV10 against HSE06": {"on_each_member's_sign": {"agree": 2, "disagree": 0}, "on_each_pair's_order": {"agree": 1, "disagree": 0}, "mean_difference": -0.1, "mean_absolute_difference_as_percent_of_the_mean_size": 4.7, "mean_absolute_difference_in_changes_between_members_as_percent_of_their_mean_size": 5.4}, "RPBE against HSE06": {"on_each_member's_sign": {"agree": 2, "disagree": 0}, "on_each_pair's_order": {"agree": 1, "disagree": 0}, "mean_difference": 0.025, "mean_absolute_difference_as_percent_of_the_mean_size": 1.2, "mean_absolute_difference_in_changes_between_members_as_percent_of_their_mean_size": 2.0}}}, {"quantity": "the reaction energy, in eV", "methods_and_checks": ["Plane-wave PAW DFT, with waves that fade out about a cutoff of 510 eV and end at 561, the one k-point (¼, ¼, ¼) and 0.01 eV of Gaussian smearing. A learned potential proposed each route, and r²SCAN and HSE06 each relaxed its ends and its elastic band, unless a member's note says otherwise. The other hybrids are single points on HSE06's path, and the other functionals on r²SCAN's. Each member has its own lowest route, so the partner atoms can differ, as well as what the series changes. A route has a start and an end. Each is this route's own local minimum, with the reactants or the products side by side, and their lowest form can lie well under it. A site alone was relaxed once from the clean stack's structure, with no search for lower forms. Against 10 measured activation energies of H₂'s reaction with dangling bonds and of the H's loss, with zero-point terms, HSE06 was 0.35 eV off on average (16% of their size). That missed our marks, but beat predicting no change between like cases. The others' mean misses were: HISS 0.36 eV (17%), r²SCAN 0.39 eV (18%). At the Si and Ge of a channel, its barriers counted from H₂ in the gas were on average 0.33 eV too low (21%), and its energies to free an H atom 0.48 eV too high (18%). Some of the measured barriers count from H₂ dissolved in the oxide, which could move that first error by 0.1 eV (6%) either way. Those are all in Si, SiGe, SiC or SiO₂, and no other material's, passivant's or step's energy was checked."], "members": [{"member": "0%: a dangling bond on Si, backed by two Si and one O, with Si", "HSE06": -1.59, "HISS": -1.63, "r²SCAN": -1.54, "r²SCAN+rVV10": -1.52, "RPBE": -1.82}, {"member": "25%: a dangling bond on Si, backed by one Ge, one O and one Si, with Si₀.₇₅Ge₀.₂₅", "note": "In HSE06 the molecule starts bonded to Hf140, 1.47 eV under the separated parts, so the barrier from the start includes freeing it from there. In HSE06 the path passes a well of at least 0.43 eV, so it is more than one step, and only one of its tops was climbed. In r²SCAN the path passes a well of at least 0.45 eV, so it is more than one step, and only one of its tops was climbed.", "HSE06": 1.88, "HISS": 1.96, "r²SCAN": 1.87, "r²SCAN+rVV10": 1.86, "RPBE": 1.81}], "agreement": {"margin": 0.05, "all methods": {"on_each_member's_sign": {"agree": 2, "disagree": 0}, "on_each_pair's_order": {"agree": 1, "disagree": 0}}, "HISS against HSE06": {"on_each_member's_sign": {"agree": 2, "disagree": 0}, "on_each_pair's_order": {"agree": 1, "disagree": 0}, "mean_difference": 0.02, "mean_absolute_difference_as_percent_of_the_mean_size": 3.5, "mean_absolute_difference_in_changes_between_members_as_percent_of_their_mean_size": 3.5}, "r²SCAN against HSE06": {"on_each_member's_sign": {"agree": 2, "disagree": 0}, "on_each_pair's_order": {"agree": 1, "disagree": 0}, "mean_difference": 0.02, "mean_absolute_difference_as_percent_of_the_mean_size": 1.7, "mean_absolute_difference_in_changes_between_members_as_percent_of_their_mean_size": 1.7}, "r²SCAN+rVV10 against HSE06": {"on_each_member's_sign": {"agree": 2, "disagree": 0}, "on_each_pair's_order": {"agree": 1, "disagree": 0}, "mean_difference": 0.025, "mean_absolute_difference_as_percent_of_the_mean_size": 2.6, "mean_absolute_difference_in_changes_between_members_as_percent_of_their_mean_size": 2.6}, "RPBE against HSE06": {"on_each_member's_sign": {"agree": 2, "disagree": 0}, "on_each_pair's_order": {"agree": 1, "disagree": 0}, "mean_difference": -0.15, "mean_absolute_difference_as_percent_of_the_mean_size": 8.6, "mean_absolute_difference_in_changes_between_members_as_percent_of_their_mean_size": 4.6}}}, {"quantity": "the top's height over the separated reactants, with the site neutral, any molecule in the gas and any carrier at the band edge of the material that each member names, in eV", "methods_and_checks": ["Plane-wave PAW DFT, with waves that fade out about a cutoff of 510 eV and end at 561, the one k-point (¼, ¼, ¼) and 0.01 eV of Gaussian smearing. A learned potential proposed each route, and r²SCAN and HSE06 each relaxed its ends and its elastic band, unless a member's note says otherwise. The other hybrids are single points on HSE06's path, and the other functionals on r²SCAN's. Each member has its own lowest route, so the partner atoms can differ, as well as what the series changes. A route has a start and an end. Each is this route's own local minimum, with the reactants or the products side by side, and their lowest form can lie well under it. A site alone was relaxed once from the clean stack's structure, with no search for lower forms. Against 10 measured activation energies of H₂'s reaction with dangling bonds and of the H's loss, with zero-point terms, HSE06 was 0.35 eV off on average (16% of their size). That missed our marks, but beat predicting no change between like cases. The others' mean misses were: HISS 0.36 eV (17%), r²SCAN 0.39 eV (18%). At the Si and Ge of a channel, its barriers counted from H₂ in the gas were on average 0.33 eV too low (21%), and its energies to free an H atom 0.48 eV too high (18%). Some of the measured barriers count from H₂ dissolved in the oxide, which could move that first error by 0.1 eV (6%) either way. Those are all in Si, SiGe, SiC or SiO₂, and no other material's, passivant's or step's energy was checked."], "members": [{"member": "0%: a dangling bond on Si, backed by two Si and one O, with Si", "HSE06": 2.49, "HISS": 2.56, "r²SCAN": 2.22, "r²SCAN+rVV10": 1.98, "RPBE": 2.89}, {"member": "25%: a dangling bond on Si, backed by one Ge, one O and one Si, with Si₀.₇₅Ge₀.₂₅", "note": "In HSE06 the molecule starts bonded to Hf140, 1.47 eV under the separated parts, so the barrier from the start includes freeing it from there. In HSE06 the path passes a well of at least 0.43 eV, so it is more than one step, and only one of its tops was climbed. In r²SCAN the path passes a well of at least 0.45 eV, so it is more than one step, and only one of its tops was climbed.", "HSE06": 1.79, "HISS": 1.83, "r²SCAN": 1.56, "r²SCAN+rVV10": 1.32, "RPBE": 2.21}], "agreement": {"margin": 0.05, "all methods": {"on_each_member's_sign": {"agree": 2, "disagree": 0}, "on_each_pair's_order": {"agree": 1, "disagree": 0}}, "HISS against HSE06": {"on_each_member's_sign": {"agree": 2, "disagree": 0}, "on_each_pair's_order": {"agree": 1, "disagree": 0}, "mean_difference": 0.055, "mean_absolute_difference_as_percent_of_the_mean_size": 2.6, "mean_absolute_difference_in_changes_between_members_as_percent_of_their_mean_size": 4.3}, "r²SCAN against HSE06": {"on_each_member's_sign": {"agree": 2, "disagree": 0}, "on_each_pair's_order": {"agree": 1, "disagree": 0}, "mean_difference": -0.25, "mean_absolute_difference_as_percent_of_the_mean_size": 11.7, "mean_absolute_difference_in_changes_between_members_as_percent_of_their_mean_size": 5.7}, "r²SCAN+rVV10 against HSE06": {"on_each_member's_sign": {"agree": 2, "disagree": 0}, "on_each_pair's_order": {"agree": 1, "disagree": 0}, "mean_difference": -0.49, "mean_absolute_difference_as_percent_of_the_mean_size": 22.9, "mean_absolute_difference_in_changes_between_members_as_percent_of_their_mean_size": 5.7}, "RPBE against HSE06": {"on_each_member's_sign": {"agree": 2, "disagree": 0}, "on_each_pair's_order": {"agree": 1, "disagree": 0}, "mean_difference": 0.41, "mean_absolute_difference_as_percent_of_the_mean_size": 19.2, "mean_absolute_difference_in_changes_between_members_as_percent_of_their_mean_size": 2.9}}}]}